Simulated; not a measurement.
{"formula": "BaAg3Ga2", "space_group": "Cmcm", "property": "orbital make-up of the electronic states", "method": {"name": "r²SCAN, with Löwdin's projections of the states", "program": "our DFT code", "known_error": "In our tests on 61 crystals, our DFT code and VASP agreed within 0.05 eV on a centre and 1 point on a share nine times in ten, but another choice of orbitals often changes a share by 10 to 60% of itself, and typically moves a centre by 0.1 eV, or by 0.3 for an early metal's d and 0.7 for a metal's p."}, "notes": ["Our DFT code projects the states on free atoms' orbitals, made orthogonal by Löwdin's method, and our own script averages over energy, so counts and shares are approximate.", "A shell's centre is the mean energy of the middle 80% of its filled states, over all its element's atoms, and its marks are the means around their 10% and 90% points. Its count includes its share of the bonds, so a formally empty shell has one too.", "Energies are from the Fermi level, and states are counted down to −12 eV, or −17 for Ba 5p, Ga 4s and Ga 4p. A shell may have gaps between its marks, so its centre is a mean and needn't be a level. Weight in a distant band can pull a mark far out, and the centre too.", "Densities of states are of both spins, and are converged to about 5%, except beside narrow peaks and in dips. Those at the Fermi level are averaged over about 0.1 eV, so beside a steep edge they take in its tail.", "The rest of the states lies in shells that aren't named, such as most elements' outer s, or in no orbital, as between the atoms. Most metals' empty p shells aren't projected on, so their neighbours' counts and shares take in part of that weight.", "The empty d shell of Ba is projected on for the shares, and not for the counts.", "The d shell of Ba is wide enough to take in part of the neighbours' states, so its weight at the Fermi level can be too high.", "These states are calculated without spin–orbit coupling, which would split Ba 5p."], "values": {"filled_shells": {"Ba 5p": {"electrons_per_atom": 6.0, "centre_eV": -14.2, "lower_mark_eV": -14.4, "upper_mark_eV": -14.0}, "Ag 4d": {"electrons_per_atom": 9.8, "centre_eV": -5.24, "lower_mark_eV": -6.1, "upper_mark_eV": -4.3}, "Ga 4s": {"electrons_per_atom": 1.3, "centre_eV": -6.64, "lower_mark_eV": -9.1, "upper_mark_eV": -1.8}, "Ga 4p": {"electrons_per_atom": 2.7, "centre_eV": -2.98, "lower_mark_eV": -7.1, "upper_mark_eV": -0.4}}, "states_at_the_fermi_level_per_eV_per_atom": 0.46, "mean_states_per_eV_per_atom_in_ranges_from_the_fermi_level": {"−1.5 to 0 eV": 0.35, "−0.3 to 0 eV": 0.43, "0 to 0.3 eV": 0.43, "0 to 1.5 eV": 0.35}, "shares_at_the_fermi_level_percent": {"Ga 4p": 37, "Ba 5d": 32, "Ag 4d": 7, "Ga 4s": 4, "the rest": 20}, "states_at_the_fermi_level_per_eV_per_atom_of_its_element": {"Ba 5d": 0.87, "Ag 4d": 0.064, "Ga 4s": 0.062, "Ga 4p": 0.52}}, "structure": {"cell": {"a": 10.995, "b": 8.822, "c": 5.512}, "sites": [["Ba", "4c", 0, 0.1758, 0.25], ["Ag", "4c", 0, 0.5649, 0.25], ["Ag", "8g", 0.196, 0.7752, 0.25], ["Ga", "8e", 0.2927, 0, 0]], "relaxed_in": "r²SCAN", "starting_structure": "a calculated one from the Alexandria database"}, "ground_state": {"method": "r²SCAN", "program": "our DFT code", "energy_above_hull_meV_per_atom": 26, "magnetic_order": "none"}, "notes_on_the_results": {"notes": ["Within 1.5 eV of the Fermi level the density of states, per eV and atom and averaged over about 0.1 eV, is highest (0.47) at +0.05 eV. It stays above half of that from −1.23 to +1.28 eV. Within 1.5 eV of the Fermi level it is lowest (0.24) at −1.25 eV."]}, "run_times": {"this_property": ["Our DFT code, r²SCAN single point with density of states, 2 runs (12 atoms, 175 k-points, 1,200-point k-mesh for the density of states): 38 to 40 s each on 16 vCPUs (AMD EPYC).", "Of these, the runs added for the analysis of the shells (methods run: r²SCAN) used 10 vCPU-minutes.", "Of these, the runs added for the analysis of the Fermi level (methods run: r²SCAN) used 11 vCPU-minutes.", "A calculation may also rest on runs that weren't added for it."]}}